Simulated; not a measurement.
{"formula": "GaAl3N4", "space_group": "Cm", "property": "spontaneous polarisation and its reversal", "method": {"name": "r²SCAN, by the Berry phase along a path from a relaxed non-polar structure, at 0 K", "program": "The DFT code, with our own scripts for that structure, the path, the branch and the barrier", "known_error": "No measurement tests this route's polarisation, but those of 22 ferroelectric phases were typically 28% from the measured ones in our tests."}, "notes": ["The polarisation by this route is the change from the reference, a non-polar structure halfway to the reversed crystal, on the one branch that the Berry phase follows over 7 points of a path from there to the crystal, which are interpolated and not relaxed. It is the charge that this route carries, and one that moves other atoms, or turns whole molecules, can give another size or the opposite sign.", "A reference has to be non-polar with this model's order of the atoms, which can rule out the usual route, so the disordered alloy's barrier may be far lower. Two orders of one nitride alloy gave us 169 and 404 meV per atom.", "The components add as vectors along the cell's oblique axes, and so aren't projections.", "The reference was relaxed with its symmetry held, and is given with its own axes, origin and order of sites.", "The ideal field comes from the path's steepest slope of the energy against the polarisation, with the whole crystal turning over at once. Real crystals switch at far lower fields, by moving the walls between domains, if they don't break down first.", "Of four far references that were found, DFT was given only the one that a learned potential, PET-OMat, chose after relaxing each itself. No value here is the potential's.", "The remaining notes are on the crystal's structure and ground state.", "The gap in r²SCAN is typically 20 to 30% too narrow, by our tests."], "caution": "Some of these results are doubtful; see the notes after them.", "structure": {"cell": {"a": 11.437, "b": 3.125, "c": 5.41, "beta": 118.23}, "sites": [["Ga", "2a", 0, 0, 0], ["Al", "2a", 0.2479, 0, 0.5825], ["Al", "2a", 0.4992, 0, 0.4999], ["Al", "2a", 0.7503, 0, 0.0836], ["N", "2a", 0.1937, 0, 0.1936], ["N", "2a", 0.4357, 0, 0.7633], ["N", "2a", 0.6886, 0, 0.6899], ["N", "2a", 0.9389, 0, 0.2791]], "relaxed_in": "r²SCAN", "starting_structure": "an ordered model of a disordered alloy, made by putting other elements into a structure from the Materials Project or the Crystallography Open Database and relaxing it with the learned potential PET-OMat"}, "values": {"spontaneous_polarisation_μC_per_cm2": null, "switching_barrier_upper_bound_meV_per_atom": 404, "polar_well_depth_upper_bound_meV_per_atom": 264, "ideal_switching_field_upper_bound_MV_per_cm": 161, "polarisation_by_this_route_μC_per_cm2": 135, "its_components_along_the_axes_μC_per_cm2": {"a": 153, "c": 72.5}, "quanta_between_branches_μC_per_cm2": {"a": 215, "c": 102}, "shifts_along_the_polarisation_Å": {"Ga": 0.61, "Al1": 0.59, "Al2": 0.6, "Al3": 0.62, "N1": 0.01, "N2": -0.04, "N3": 0.03, "N4": 0.0}, "reference_band_gap_eV": 3.44, "reference_energy_above_the_crystal_meV_per_atom": 264, "reference_structure": {"space_group": "Cmmm", "cell": {"a": 5.779, "b": 8.174, "c": 2.889}, "sites": [["Ga", "2a", 0, 0, 0], ["Al", "2b", 0.5, 0, 0], ["Al", "4f", 0.25, 0.25, 0.5], ["N", "4h", 0.2568, 0, 0.5], ["N", "4i", 0, 0.2534, 0]]}}, "ground_state": {"method": "r²SCAN", "program": "dft", "energy_above_hull_meV_per_atom": 5, "magnetic_order": "none"}, "notes_on_the_results": {"notes": ["The polarisation is given as this route's and not as the crystal's, since a path with a barrier of over 300 meV per atom doesn't show that a field could reverse the crystal.", "The shifts of the crystal's sites run from the reference to the crystal, and are measured from the mean of the N atoms. The largest shift in any direction is 0.76 Å, of Al.", "The path has a hump, 52% of the way from the crystal to the reference. It may be far smaller or absent on a better path, and another route could be easier. Without the hump, the barrier would be the reference's own height.", "The path has a gap at every point that was calculated.", "Another reference, in space group I4/mmm, lies 266 meV per atom above the crystal. Its unrelaxed path's barrier is 405 meV per atom. It gives the same polarisation.", "The search went on to far references, which take a large shear, or a shift of over 1.2 Å for some atom or 0.56 Å as a root mean square. Their paths' values are printed only for comparison, since a real crystal may well not switch by so long a route.", "A far one, in space group P-1, lies 823 meV per atom above the crystal. Its unrelaxed path's barrier is 823 meV per atom, and it carries 76.8 μC/cm²."]}, "run_times": {"this_property": ["r²SCAN relaxation, 4 runs (8 atoms): from 4 s (128 k-points, 4 steps) to 6 s (120 k-points, 11 steps) on 4 vCPUs (AMD EPYC), summing to 20 s.", "r²SCAN relaxation, 2 runs (8 atoms, 120 k-points): 8 s (12 steps) and 10 s (13 steps) on 16 vCPUs (AMD EPYC).", "r²SCAN single point, 2 runs (8 atoms, 600 k-points): 4 to 5 s each on 4 vCPUs (AMD EPYC).", "r²SCAN single point (8 atoms, 539 k-points): 6 s on 16 vCPUs (AMD EPYC).", "r²SCAN single point with band energies, 5 runs (8 atoms): from 4 s (120 k-points, bands at 37 k-points) to 5 s (112 k-points, bands at 14 k-points) on 4 vCPUs (AMD EPYC), summing to 23 s.", "r²SCAN single point with band energies (8 atoms, 112 k-points, bands at 371 k-points): 6 s on 16 vCPUs (AMD EPYC).", "r²SCAN single point with Berry-phase polarisation, 15 runs (8 atoms): from 7 s (8×8×8 k-mesh) to 32 s (847 k-points) on 4 vCPUs (AMD EPYC), summing to 5.2 min.", "r²SCAN single point with Berry-phase polarisation, 9 runs (8 atoms, 847 k-points): 12 to 21 s each on 16 vCPUs (AMD EPYC), summing to 2.4 min.", "The learned potential PET-OMat, screening of polarisation-switching paths (8 atoms, 4 paths): 24 s on 4 vCPUs (AMD EPYC).", "Together these used 72 vCPU-minutes."]}}